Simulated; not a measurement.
{"formula": "Ca4Ti4GeSi3O20", "space_group": "P1", "property": "Pockels effect", "method": {"name": "r²SCAN perturbation theory for χ⁽²⁾, the Raman tensors, the Born charges and the vibrations at Γ, in a clamped cell at 0 K and at low optical frequency", "program": "The DFT code, with our own scripts for combining those by Veithen, Gonze and Ghosez's formula", "known_error": "In our tests on ten bulk crystals with gaps over 1.5 eV in r²SCAN, a main entry was typically 16% from the measured one and 0.6 to 1.3 times it, but three or four times off against films of AlN and GaN, and other entries were rougher."}, "notes": ["r is in Voigt's notation, with x along a and z along c. Symmetry gives the entries that aren't listed, and all change sign in the inverted crystal.", "Each largest value is over all polarisations of the light and directions of the field. The field's sense, which isn't given, is the one that makes r positive, and its parts' signs follow that.", "A field E changes the refractive index n by −n³rE/2.", "The electrons' and the ions' parts are given for the six largest entries only.", "The remaining notes are on the crystal's structure and ground state.", "The crystal's structure is within 0.1 Å of space group P2.", "In a wide-gap oxide of Ti, V, Nb, Ta, Mo or W, the gap in r²SCAN is typically 0 to 15% below the measured edge of absorption, by our tests."], "values": {"largest_r_pm_per_V": 41.5, "largest_n3r_pm_per_V": 421, "largest_n3r_over_the_permittivity_along_the_field_pm_per_V": 4.72, "of_the_largest_r": {"light_polarised": "at θ = 87° from z and φ = 115° from x", "field": "at θ = 90° from z and φ = −63° from x", "electrons_part_pm_per_V": 0.62, "ions_part_pm_per_V": 40.9, "clamped_permittivity_along_the_field": 159.0, "vibrations_that_give_most": [{"frequency_cm-1": 95, "part_pm_per_V": 20.6, "kinetic_energy": "56% on Ti and 35% on Ca"}, {"frequency_cm-1": 80, "part_pm_per_V": 8.22, "kinetic_energy": "59% on Ca, 22% on O and 15% on Ti"}, {"frequency_cm-1": 85, "part_pm_per_V": 7.91, "kinetic_energy": "37% on Ti, 33% on Ca and 25% on O"}]}, "of_the_largest_n3r_over_the_permittivity": {"light_polarised": "along b", "field": "at θ = 20° from z and φ = −38° from x", "refractive_index": 2.166, "r_pm_per_V": 12.9, "electrons_part_pm_per_V": 0.16, "ions_part_pm_per_V": 12.7, "clamped_permittivity_along_the_field": 27.7, "vibrations_that_give_most": [{"frequency_cm-1": 95, "part_pm_per_V": 6.17, "kinetic_energy": "56% on Ti and 35% on Ca"}, {"frequency_cm-1": 80, "part_pm_per_V": 2.49, "kinetic_energy": "59% on Ca, 22% on O and 15% on Ti"}]}, "r_pm_per_V": {"r22": -31.2, "r21": 15.8, "r62": 11.9, "r12": -11.2, "r61": -6.57, "r11": 6.4, "r32": -5.01, "r31": 2.64, "r42": -2.0, "r41": 0.51, "r51": -0.4, "r33": -0.37, "r43": -0.35, "r63": -0.25, "r23": -0.12, "r52": 0.12, "r53": 0.11, "r13": -0.08}, "electrons_parts_pm_per_V": {"r22": -0.52, "r21": 0.15, "r62": 0.15, "r12": -0.14, "r61": -0.12, "r11": 0.16}, "ions_parts_pm_per_V": {"r22": -30.7, "r21": 15.6, "r62": 11.7, "r12": -11.1, "r61": -6.45, "r11": 6.24}, "refractive_indices_for_light_polarised": {"at θ = 90° from z and φ = −161° from x": 1.964, "along c": 1.972, "at θ = 90° from z and φ = −71° from x": 2.168}}, "structure": {"cell": {"a": 6.599, "b": 7.066, "c": 8.742, "alpha": 90.02, "beta": 89.99, "gamma": 113.81}, "sites": [["Ca", "1a", 0, 0, 0], ["Ca", "1a", -0.0002, 0.5005, 0.6539], ["Ca", "1a", 0.5004, 0.9967, 0.4959], ["Ca", "1a", 0.5003, 0.497, 0.1569], ["Ti", "1a", -0.0013, 0.2523, 0.3237], ["Ti", "1a", 0.0009, 0.7489, 0.3231], ["Ti", "1a", 0.4978, 0.7426, 0.8293], ["Ti", "1a", 0.5023, 0.246, 0.8262], ["Ge", "1a", 0.0004, 0.9999, 0.6447], ["Si", "1a", 0.0001, 0.4996, 0.0062], ["Si", "1a", 0.4997, 0.4988, 0.508], ["Si", "1a", 0.4998, 0.9988, 0.1447], ["O", "1a", -0.0003, 0.4995, 0.3937], ["O", "1a", -0.0003, 0.9994, 0.2588], ["O", "1a", 0.0999, 0.3663, 0.113], ["O", "1a", 0.1097, 0.8569, 0.5345], ["O", "1a", 0.1848, 0.6587, 0.8908], ["O", "1a", 0.1896, 0.1731, 0.7719], ["O", "1a", 0.3129, 0.3405, 0.3923], ["O", "1a", 0.3143, 0.8393, 0.2599], ["O", "1a", 0.3997, 0.1322, 0.0392], ["O", "1a", 0.4007, 0.6324, 0.6149], ["O", "1a", 0.4995, 0.4993, 0.8994], ["O", "1a", 0.4998, 0.9994, 0.7568], ["O", "1a", 0.5988, 0.365, 0.6143], ["O", "1a", 0.6004, 0.8656, 0.0396], ["O", "1a", 0.6849, 0.1588, 0.26], ["O", "1a", 0.6863, 0.6581, 0.3927], ["O", "1a", 0.8111, 0.8263, 0.7714], ["O", "1a", 0.815, 0.3409, 0.8907], ["O", "1a", 0.8907, 0.1426, 0.5347], ["O", "1a", 0.8998, 0.6325, 0.1131]], "relaxed_in": "r²SCAN", "starting_structure": "a calculated one from the Materials Project"}, "ground_state": {"method": "r²SCAN", "program": "dft", "energy_above_hull_meV_per_atom": 1, "magnetic_order": "none"}, "notes_on_the_results": {"notes": ["The electrons' response keeps r²SCAN's own gap, which is about 3.4 eV on its k-mesh, though a mesh can miss the band edges. The cell is clamped, as above its acoustic resonances, so the part that a piezoelectric strain adds is left out.", "The product n³r is largest for about the same light and field as r."]}, "run_times": {"this_property": ["r²SCAN DFPT Raman tensors and χ⁽²⁾ with their ground state (32 atoms, 18 k-points, 80-point k-mesh for the density and further k-points of its own for the field's response): 18 min on 16 vCPUs (AMD EPYC).", "r²SCAN DFPT Γ-point phonons, permittivity and Born charges with their ground state (32 atoms, 24 k-points, further k-points of its own for the field's response): 4.0 min on 16 vCPUs (Intel Xeon).", "r²SCAN DFPT Γ-point phonons with their ground state (32 atoms, 120 k-points): 23 min on 16 vCPUs (Intel Xeon).", "Together these used 12 vCPU-hours."]}}